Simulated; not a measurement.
{"formula": "Y2PTe", "space_group": "R3m", "property": "relaxed structure and formation energy", "method": {"name": "r²SCAN+rVV10", "program": "dft"}, "notes": ["A learned potential took the relaxation's first steps, and DFT finished it. No distortion of lower symmetry was looked for, except any that an order of spins or orbitals brings, so the crystal may be unstable against one.", "The values with spin–orbit coupling rest on a further run, with no atom moved. All the others leave it out.", "The hull is built from a list of measured and predicted phases of these elements, in the same method. Most of those were relaxed by a learned potential and then loosely by DFT, which in a few left the potential's cell as it was.", "In our tests the cohesive energies of 22 transition metals missed by 0.4 eV per atom on average, and a compound carries its elements' errors in proportion.", "The states at the Fermi level are averaged over about 0.1 eV.", "A label such as Y1 counts that element's sites, in the structure's order.", "The formation energy is relative to hcp Y (ferromagnetic in r²SCAN+rVV10, unlike the real metal; the moments lower that metal by about 40 meV per Y atom), black P (measured enthalpies usually start from red P or else from white P, which lies higher) and trigonal Te."], "structure": {"cell": {"a": 4.065, "c": 21.635}, "sites": [["Y", "3a", 0, 0, 0], ["Y", "3a", 0, 0, 0.1936], ["P", "3a", 0, 0, 0.5948], ["Te", "3a", 0, 0, 0.7641]], "relaxed_in": "r²SCAN+rVV10", "before_relaxation": {"source": "a calculated one from the Alexandria database", "space_group": "R3m", "cell": {"a": 4.083, "c": 21.731}, "sites": [["Y", "3a", 0, 0, 0], ["Y", "3a", 0, 0, 0.1942], ["P", "3a", 0, 0, 0.5952], ["Te", "3a", 0, 0, 0.7643]]}}, "values": {"formation_energy_eV_per_atom": -1.781, "energy_above_hull_meV_per_atom": 56, "cohesive_energy_eV_per_atom": 5.47, "band_gap_eV": 0.0, "states_at_fermi_level_per_eV_per_atom": 0.49, "unenhanced_sommerfeld_coefficient_mJ_per_K2_per_mol_of_atoms": 1.16, "density_g_per_cm3": 5.41, "volume_Å3_per_atom": 25.8, "magnetic_order": "none", "formation_energy_with_spin_orbit_eV_per_atom": -1.777, "band_gap_with_spin_orbit_eV": 0.0, "states_at_fermi_level_with_spin_orbit_per_eV_per_atom": 0.49, "dimensions_of_bonding": 3, "is_polar": true, "nearest_neighbours_Å": {"Y–P": 2.77, "Y–Te": 3.14}, "neighbours": {"Y1": "3 P at 2.82 Å and 3 Te at 3.15 Å [YP₃Te₃ trigonal prism]", "Y2": "3 P at 2.77 Å and 3 Te at 3.14 Å [YP₃Te₃ octahedron, angles 81 to 95°]", "P": "6 Y (3 at 2.77 and 3 at 2.82 Å)", "Te": "6 Y (3 at 3.14 and 3 at 3.15 Å)"}, "shortest_distances_of_other_pairs_Å": {"Y–Y": 3.83}, "lowest_mixture_of_other_formulas": [{"formula": "Y3P2Te", "space_group": "P6_3/mmc", "share_of_atoms": 0.667, "formation_energy_eV_per_atom": -1.874, "structure_is_by_analogy": true}, {"formula": "Y6PTe5", "space_group": "C2/m", "share_of_atoms": 0.333, "formation_energy_eV_per_atom": -1.667, "structure_is_by_analogy": true}], "energy_above_that_mixture_meV_per_atom": 24}, "notes_on_the_results": {"notes": ["Through its 3 P and 3 Te, each Y shares a face with 1 Y, edges with 9 Y, and corners with 9 Y (Y–P/Te–Y 136 to 178°).", "The crystal lies 56 meV per atom above another structure of this formula, one built by analogy with a form of Y₂CTe, in space group P6_3/mmc. That structure has a formation energy of −1.838 eV per atom and 25.7 Å³ per atom, and is listed with 8 atoms in its primitive cell. On its own mesh of k-points, that structure's gap is zero in r²SCAN+rVV10.", "Weak moments appear on a coarse mesh of k-points, but not on the finest."], "on_the_method": {"known_error": "On compounds with a large volume per atom in our tests, it missed measured formation enthalpies by 0.06 eV per atom and volumes by 1.7% on average. Its competing phases and elements may have used any of our builds. Put on one zero, their energies agreed within 0.13 meV per atom in nine of ten, but about one magnetic run in fifty ended in another state."}}, "run_times": {"relaxation_and_ground_state": ["The learned potential PET-MAD, first guess at the structure, which DFT may not use (4 atoms): 11 s on 4 vCPUs (AMD EPYC).", "r²SCAN+rVV10 single point, 5 runs: from 8 s (4 atoms, 392 k-points, light settings) to 50 s (8 atoms, 196 k-points, spin-polarised, light settings) on 4 vCPUs (Intel Xeon), summing to 92 s.", "r²SCAN+rVV10 single point, 2 runs (8 atoms, 196 k-points, spin-polarised, light settings): 7 to 11 s each on 16 vCPUs (AMD EPYC).", "r²SCAN+rVV10 relaxation, 4 runs (4 atoms, spin-polarised, 5 steps): from 13 s (392 k-points) to 32 s (2,048 k-points) on 16 vCPUs, summing to 79 s.", "r²SCAN+rVV10 single point with band energies (4 atoms, 500 k-points, bands at 213 k-points): 15 s on 4 vCPUs (Intel Xeon).", "r²SCAN+rVV10 single point with density of states (4 atoms, 1,372 k-points): 24 s on 4 vCPUs (Intel Xeon).", "r²SCAN+rVV10+SOC single point with density of states (4 atoms, 1,372 k-points): 9 s on 16 vCPUs (AMD EPYC).", "Together these used 38 vCPU-minutes."]}}